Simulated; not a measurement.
{"formula": "Rh2WO6", "space_group": "P4_2/mnm", "property": "Seebeck coefficient against doping and temperature", "of": {"carriers": "electrons"}, "method": {"name": "Boltzmann equation at a constant relaxation time, on HSE06's bands with spin–orbit coupling, as our own script fitted them to its levels and r²SCAN's", "program": "The DFT code and BoltzTraP2 26.3.1", "known_error": "In our tests on five undoped semimetals at 300 K, it had the wrong sign in two, and missed the measured coefficients by 8 to 79 μV/K, while it gave another, Fe₂VAl, a false gap of about 1 eV. In later tests with the DFT code on ScAs and WSi₂, whose bands overlap by over 1 eV, it had the right signs, and missed their small coefficients by up to 7 μV/K. In our tests on 16 doped crystals with gaps under 1 eV in r²SCAN, it missed 66 measured coefficients by 20 μV/K in the median, and nine in ten by under 70. Our checks add no k-points between the lines that a note describes, so a value can occasionally be off by several times what they show, above all where many bands cross near an edge, as in a supercell."}, "notes": ["Each mass is that of one parabolic band with as many electrons and the same conductivity or Seebeck coefficient. Those are of the electrons alone, and count the undoped crystal's own among them.", "The values without an axis are for grains of all orientations side by side.", "While one sign of carrier conducts, the coefficient depends on how the relaxation time changes with energy, and not on its length. The second set of values has scattering in proportion to the density of states, which in doped crystals missed measurements by more, nearly always falling short, and sometimes had the wrong sign.", "Doping only moves the Fermi level in the static crystal's bands, which is crude at 10²¹ per cm³. Phonon drag and polarons are left out, and whether the crystal can be so doped or so heated isn't calculated."], "caution": "Some of these results are doubtful; see the notes after them.", "values": {"net_doping_per_cm3": [1e+18, 1e+19, 1e+20, 1e+21], "seebeck_coefficient_microvolt_per_K": {"300 K": [-444, -251, -93, -54], "600 K": [-544, -348, -170, -102], "900 K": [-608, -428, -245, -138]}, "seebeck_coefficient_with_scattering_by_density_of_states_microvolt_per_K": {"300 K": [-395, -203, -55, 27], "600 K": [-481, -285, -107, 7], "900 K": [-534, -340, -152, -24]}, "seebeck_coefficient_by_axis_microvolt_per_K": {"a": {"300 K": [-442, -248, -91, -65], "600 K": [-542, -346, -170, -120], "900 K": [-617, -435, -255, -157]}, "c": {"300 K": [-450, -257, -99, -30], "600 K": [-548, -352, -171, -52], "900 K": [-588, -412, -223, -75]}}, "conductivity_over_relaxation_time_1e18_per_ohm_m_s": {"300 K": [0.039, 0.39, 3.6, 25], "600 K": [0.036, 0.35, 3.3, 25], "900 K": [0.033, 0.32, 3.0, 24]}, "conductivity_over_relaxation_time_by_axis_1e18_per_ohm_m_s": {"a": {"300 K": [0.041, 0.41, 3.7, 26], "600 K": [0.037, 0.37, 3.4, 27], "900 K": [0.034, 0.33, 3.1, 27]}, "c": {"300 K": [0.035, 0.35, 3.4, 24], "600 K": [0.033, 0.33, 3.2, 20], "900 K": [0.03, 0.29, 2.7, 17]}}, "undoped_seebeck_coefficient_microvolt_per_K": {"600 K": -568, "900 K": -426}, "undoped_seebeck_coefficient_with_scattering_by_density_of_states_microvolt_per_K": {"600 K": -995, "900 K": -662}, "undoped_seebeck_coefficient_by_axis_microvolt_per_K": {"a": {"600 K": -640, "900 K": -477}, "c": {"600 K": -425, "900 K": -321}}, "undoped_conductivity_over_relaxation_time_1e18_per_ohm_m_s": {"600 K": 8.5e-05, "900 K": 0.0073}, "undoped_conductivity_over_relaxation_time_by_axis_1e18_per_ohm_m_s": {"a": {"600 K": 8.4e-05, "900 K": 0.0074}, "c": {"600 K": 8.6e-05, "900 K": 0.0072}}, "undoped_carriers_of_each_sign_per_cm3": {"600 K": 1900000000000000.0, "900 K": 1.8e+17}, "fermi_level_above_the_conduction_band_bottom_eV": {"300 K": [-0.07, 0.0, 0.1, 0.37], "600 K": [-0.2, -0.07, 0.07, 0.34], "900 K": [-0.35, -0.17, 0.02, 0.3]}, "conductivity_mass_in_electron_masses": {"300 K": [0.72, 0.72, 0.79, 1.1], "600 K": [0.79, 0.8, 0.85, 1.1], "900 K": [0.89, 0.89, 0.94, 1.2]}, "seebeck_mass_in_electron_masses": {"300 K": [0.68, 0.68, 0.72, 1.8], "600 K": [0.74, 0.74, 0.8, 1.8], "900 K": [0.92, 0.93, 1.0, 1.8]}, "highest_power_factor_over_relaxation_time_1e10_W_per_m_K2_s": {"300 K": 7.4, "600 K": 25, "900 K": 45}, "doping_at_that_power_factor_per_cm3": {"300 K": 1e+21, "600 K": 1e+21, "900 K": 1e+21}, "seebeck_coefficient_at_that_power_factor_microvolt_per_K": {"300 K": -54, "600 K": -102, "900 K": -138}, "with_a_coefficient_of_at_least_100_microvolt_per_K": {"highest_power_factor_over_relaxation_time_1e10_W_per_m_K2_s": {"300 K": 3.3}, "doping_at_that_power_factor_per_cm3": {"300 K": 5e+19}, "seebeck_coefficient_at_that_power_factor_microvolt_per_K": {"300 K": -132}}, "gap_of_these_bands_eV": 1.21}, "structure": {"cell": {"a": 4.619, "c": 9.093}, "sites": [["Rh", "4e", 0, 0, 0.3318], ["W", "2a", 0, 0, 0], ["O", "4f", 0.2999, 0.2999, 0], ["O", "8j", 0.3041, 0.3041, 0.344]], "relaxed_in": "r²SCAN", "starting_structure": "a calculated one from the Materials Cloud three-dimensional crystals database, as copied in the data set Massive Atomic Diversity"}, "ground_state": {"method": "r²SCAN", "program": "dft", "energy_above_hull_meV_per_atom": 0, "magnetic_order": "none"}, "notes_on_the_results": {"notes": ["The bands are r²SCAN's, corrected by a fit to HSE06's own levels at 36 k-points. Near the edges the fit misses a point that is left out of it by about 4 meV, on average.", "The bands have a gap of 1.21 eV, against a gap of 0.03 eV in r²SCAN with spin–orbit coupling.", "Within 0.3 eV of their bottom, the conduction bands have minima at Γ (one valley).", "The sums count the calculated bands' states within 1.2 eV of the band edges, with BoltzTraP2's limit on the Fermi function's argument (fd._FD_XMAX) set to 60. For the second set, our script finds the mean squared velocity at each energy in bins of 0.005 meV, on up to eight randomly shifted k-meshes.", "BoltzTraP2 interpolated the bands from 328 k-points that symmetry leaves distinct, and misses further points near the edges by about 1 meV. The crystal's lattice planes lie up to 9.1 Å apart, so each k-point near a band edge was put on a line of 12 across the zone, at right angles to those planes. As a check, the sums were repeated with lines of half as many, and with a Fourier series that is smoother from one line to the next, each time with other random shifts. That changes the given tables of Seebeck coefficients and conductivities by 4% or less, with a coefficient's size taken as at least 86 μV/K and at most 500.", "If the real crystal has a gap, even HSE06 may leave it too narrow or closed, since the structure was relaxed without one, which can move the bonds that set it.", "The undoped crystal's own electrons and holes change the coefficient by 10 μV/K or more up to 10¹⁸ per cm³ at 900 K, and the second set's often at heavier doping and lower temperature too. Those values hang on the gap, and on giving electrons and holes the same relaxation time.", "The undoped values hang on the gap, and the coefficient above all on the assumption that electrons and holes have the same relaxation time. At 600 K they hold only for a perfect crystal, since a real one's defects can outnumber so few carriers. At 300 K so few carriers cross the gap that they aren't given.", "The highest power factor is sought among the dopings of 10¹⁷ to 10²¹ per cm³ that give the coefficient the carriers' own sign, and leave the Fermi level within 0.5 eV of the gap. At 300, 600 and 900 K it is still rising at one of those limits. At 300 K its coefficient is under 100 μV/K in size, so the carriers' own conduction of heat would leave a poor thermoelectric.", "The remaining notes are on the crystal's structure and ground state.", "The ground state's bands, in r²SCAN, touch or overlap only slightly, and that functional can close a real gap."]}, "run_times": {"this_property": ["r²SCAN+SOC single point with band energies, 8 runs (18 atoms, 294 k-points): from 19 s (bands at 6 k-points) to 70 s (bands at 66 k-points) on 16 vCPUs, summing to 6.1 min.", "Gaussian-process model of a hybrid's correction to the bands, 3 runs: 1 to 2 s each on 4 vCPUs (Intel Xeon), summing to 5 s.", "HSE06+SOC single point with band energies, 2 runs (18 atoms, 18 k-points, light settings): 2.0 min (bands at 12 k-points) and 2.6 min (bands at 18 k-points) on 16 vCPUs (AMD EPYC).", "BoltzTraP2, band interpolation and Boltzmann transport, 3 runs (18 atoms, 10 bands): from 11 s to 24 s (both of those: 328 irreducible k-points) on 4 vCPUs (AMD EPYC), summing to 48 s.", "BoltzTraP2, band interpolation and search for valleys (18 atoms, 10 bands, 138 irreducible k-points): 3 s on 4 vCPUs (AMD EPYC).", "Together these used 2.9 vCPU-hours."]}}